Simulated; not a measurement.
{"formula": "CeRh3", "space_group": "Pm-3m", "property": "relaxed structure and ground state", "method": {"name": "PBE", "program": "dft", "in_general": "The crystal is relaxed with density functional theory in a plane-wave PAW code, using PBE, a GGA functional, with spin. DFT starts from a learned potential's guess (PET-MAD or PET-OMat) where that lies near the starting structure, and from the starting structure too where the guess goes far. A few collinear magnetic orders are tried wherever a moment survives, and the relaxation keeps the starting symmetry unless such an order lowers it. All this is at 0 K, for perfectly ordered crystals, without zero-point energy, spin–orbit coupling, a Hubbard U or long-range dispersion forces."}, "notes": ["Ce's 4f electrons are in the valence. Functionals often place such levels poorly, and we haven't tested PBE on them."], "values": {"volume_Å3_per_atom": 16.73, "density_g_per_cm3": 11.14, "formation_energy_eV_per_atom": -0.614, "band_gap_eV": 0.0, "magnetic_order": "none"}, "structure": {"cell": {"a": 4.06}, "sites": [["Ce", "1a", 0, 0, 0], ["Rh", "3c", 0, 0.5, 0.5]], "relaxed_in": "PBE", "starting_structure": "a measured one from the Crystallography Open Database", "before_relaxation": {"space_group": "Pm-3m", "cell": {"a": 4.023}, "sites": [["Ce", "1a", 0, 0, 0], ["Rh", "3c", 0, 0.5, 0.5]]}}, "measured": ["Measured at an unlisted temperature: a = 4.023 Å (Harris et al., Journal of the Less-Common Metals 29, 299, 1972; COD 1524497). The relaxed volume is 2.8% larger."], "notes_on_the_results": {"notes": ["Relaxed CeRh₃: space group Pm-3m, 4 atoms in the primitive cell, 16.73 Å³ per atom, 11.14 g/cm³", "Neighbours: Ce has 12 Rh at 2.87 Å [cuboctahedron]. Rh has 4 Ce at 2.87 Å and 8 Rh at 2.87 Å [cuboctahedron].", "Formation energy: −0.614 eV per atom, from fcc Ce (space group Fm-3m) and fcc Rh (space group Fm-3m).", "Magnetism: no moments. No lower state came from starting with parallel or opposed spins.", "Band gap (PBE): none, so it is a metal. The density of states at the Fermi level, averaged over about 0.1 eV, is 0.84 per eV per atom."]}, "run_times": {"this_calculation": ["PBE single point, 9 runs: from 3 s (4 atoms, 500 k-points, light settings) to 51 s (8 atoms, 216 k-points, spin-polarised, light settings) on 4 vCPUs (Intel Xeon), summing to 3.2 min.", "PBE relaxation, 2 runs (4 atoms): 16 s (9×9×9 k-mesh, 5 steps) and 43 s (3,456 k-points, 4 steps) on 4 vCPUs (Intel Xeon).", "PBE single point with band energies (4 atoms, 686 k-points, bands at 140 k-points): 6 s on 4 vCPUs (Intel Xeon).", "Together these used 17 vCPU-minutes."]}}